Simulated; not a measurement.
{"formula": "KF", "space_group": "Fm-3m", "property": "the band gap in LAK, TASK, mTASK or HLE17, semilocal stand-ins for a hybrid", "method": {"name": "a meta-GGA made for gaps, starting from the crystal as relaxed in r²SCAN", "program": "VASP 6.6.1", "settings": {"functional": "mTASK"}, "run_in": "mTASK", "in_general": "Each meta-GGA is self-consistent on the ground state's structure and magnetic order, without spin–orbit coupling. In our tests against measured gaps, mean errors for s–p semiconductors and wide-gap insulators were: TASK +0.1 and −0.5 eV, mTASK +0.4 and +0.5, LAK −0.2 and −2.4, HLE17 −0.3 and −1.7, and r²SCAN −0.6 and −2.5. All were low for oxides with empty d shells, and TASK averaged −0.7 in oxides and fluorides. VASP gives the levels, and our own scripts find the band edges. Any check in GPAW calls Libxc through a wrapper of our own for LAK and HLE17, and makes some of its PAW files afresh."}, "structure": {"cell": {"a": 5.318}, "sites": [["K", "4a", 0, 0, 0], ["F", "4b", 0.5, 0.5, 0.5]], "relaxed_in": "r²SCAN", "starting_structure": "a measured one from the Crystallography Open Database"}, "values": {"band_gap_in_mTASK_in_eV": 11.39, "excess_of_the_least_direct_gap_over_the_band_gap_in_mTASK_in_eV": 0}, "notes_on_the_results": {"notes": ["Band gap in mTASK, by VASP, on the structure that r²SCAN gave: 11.39 eV, direct, at Γ.", "Band gap in r²SCAN itself, by our DFT code in the ground state: 6.91 eV, direct, at Γ."]}, "run_times": {"this_calculation": ["VASP, mTASK ground state and band-edge search (2 atoms, 6×6×6 k-mesh): 20 s on 16 vCPUs (AMD EPYC)."]}}